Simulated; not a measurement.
{"formula": "Cs2Ag2TiS4", "space_group": "P4_2/mcm", "property": "an insulator's optical gap, which is its quasiparticle gap less the exciton's binding", "method": {"name": "G₀W₀ with the Bethe–Salpeter equation, starting from the crystal as relaxed in r²SCAN+rVV10", "program": "dft", "as_run": ["Optical gap by G₀W₀ and the Bethe–Salpeter equation, in the DFT code, from r²SCAN's states on its structure from r²SCAN+rVV10. Spin–orbit coupling, phonons and the ions' screening are left out."], "by_quantity": ["optical gap: G₀W₀ and the Bethe–Salpeter equation, for the lowest exciton, which may be dark or indirect; estimated for the indirect exciton, with the direct one at 2.84 eV"], "in_general": "The lowest singlet exciton's binding energy is taken off G₀W₀'s gap from r²SCAN. Spin–orbit coupling, phonons and the ions' screening are left out. The result missed 45 measured optical gaps above 3 eV by 0.4 eV on average, against HSE06's 0.8. It averaged 0.3 eV too low above 5 eV. Those tests extrapolated the basis, where this calculation takes the DFT code's correction for it, and their errors needn't hold where compact d or f levels form a band edge. The DFT code calculates the quasiparticle levels and solves the equation. Our own scripts extrapolate both in k-points, apply the DFT code's correction for the incomplete basis, subtract the binding from the gap, and use the Wannier–Mott formula for an exciton that is too wide.", "caveats": ["No parameter was fitted to measurement, but r²SCAN is G₀W₀'s usual start here because it came nearest to measured gaps in tests, which may have included this crystal."]}, "notes": ["Optical gap by G₀W₀ and the Bethe–Salpeter equation, in the DFT code, from r²SCAN's states on its structure from r²SCAN+rVV10. Spin–orbit coupling, phonons and the ions' screening are left out."], "caution": "Some of these results are doubtful; see the notes after them.", "structure": {"cell": {"a": 6.005, "c": 13.597}, "sites": [["Cs", "4i", 0.2714, 0.2714, 0], ["Ag", "4e", 0, 0.5, 0.25], ["Ti", "2b", 0, 0, 0.25], ["S", "8o", 0.2158, 0.2158, 0.3513]], "relaxed_in": "r²SCAN+rVV10", "starting_structure": "a measured one from the Crystallography Open Database"}, "values": {"optical_gap_by_G₀W₀_and_the_Bethe–Salpeter_equation_in_eV": "2.48 (estimated for the indirect exciton, with the direct one at 2.84 eV)", "energy_of_the_lowest_direct_exciton_by_G₀W₀_and_the_Bethe–Salpeter_equation_in_eV": 2.84, "excess_of_the_least_direct_gap_over_the_band_gap_by_G₀W₀_before_the_exciton_in_eV": 0.36, "binding_energy_of_the_exciton_that_the_optical_gap_counts_in_eV": 0.53, "band_gap_by_G₀W₀_before_the_exciton_in_eV": 3.01, "is_found_to_have_a_dark_or_weak_lowest_exciton_with_no_bright_line_within_0.4_eV_(counted_as_no_if_its_brightness_isn't_calculated)": null}, "notes_on_the_results": {"notes": ["Band gap by G₀W₀: 3.01 eV, indirect, from M to Γ. The least direct gap is 3.37 eV, at M.", "On r²SCAN's bands, all moved by one shift, the equation binds the lowest singlet exciton by 0.54 eV below the least direct gap, with an electronic permittivity of 4.29 in the random-phase approximation, after numerical corrections to the 0.56 and 0.54 eV that meshes of 16 and 64 k-points give. On G₀W₀'s own levels, by a run on a coarse mesh, that becomes 0.53 eV.", "The lowest singlet (2 states alike) is dark, with an oscillator strength under 0.0001 per nm³. It sets the optical gap all the same, since it can still absorb a little, by itself or with a phonon. Where the first bright line lies isn't settled.", "Optical gap: 2.48 eV, with a numerical error of about 0.26 eV. That error's share from the basis isn't measured for this crystal, but is taken as 40% of G₀W₀'s correction for it, and at least 0.25 eV. The optical gap is an estimate of the indirect exciton's energy. Only the direct exciton is calculated, which lies at 2.84 eV, and the indirect one is taken to be bound as strongly. A compact exciton gains less from an indirect gap, so the real edge may lie somewhat higher. Light makes an indirect exciton only with a phonon, so absorption begins weakly.", "The compact d levels of Ag and Ti converge very slowly with the basis in GW, so where they form a band edge, the gap rests on the DFT code's correction for that basis, and may be off by a few tenths of an eV. But its accuracy isn't established for Ti, where the error may be larger."], "on_the_method": {"caveats": ["The optical gap is an estimate of the indirect exciton's energy.", "The compact d levels of Ag and Ti converge very slowly with the basis in GW, so where they form a band edge, the gap rests on the DFT code's correction for that basis, and may be off by a few tenths of an eV. But its accuracy isn't established for Ti, where the error may be larger."], "uncertainty_of_the_calculation": {"optical gap": "0.26 eV"}}}, "run_times": {"this_calculation": ["G₀W₀@r²SCAN quasiparticle energies with their ground state (18 atoms, 9 k-points, 1,205 bands, 100 eV screening cutoff): 36 s on 4 vCPUs (AMD EPYC).", "G₀W₀@r²SCAN quasiparticle energies with their ground state (18 atoms, 18 k-points, 1,205 bands, 100 eV screening cutoff): 2.2 min on 16 vCPUs (Intel Xeon).", "G₀W₀@r²SCAN quasiparticle energies without the basis correction, with their ground state (18 atoms, 18 k-points, 1,205 bands, 100 eV screening cutoff): 1.7 min on 16 vCPUs (Intel Xeon).", "G₀W₀@r²SCAN quasiparticle energies with the basis correction, with their ground state (18 atoms, 18 k-points, 693 bands, 100 eV screening cutoff): 70 s on 16 vCPUs (Intel Xeon).", "r²SCAN+rVV10 single point with band energies (18 atoms, 18 k-points, bands at 4 k-points): 7 s on 4 vCPUs (AMD EPYC).", "r²SCAN single point, 2 runs (18 atoms): 7 s (18 k-points) and 11 s (72 k-points) on 4 vCPUs (AMD EPYC).", "r²SCAN single point with band energies, 2 runs (18 atoms): 23 s (72 k-points, bands at 53 k-points) and 36 s (18 k-points, bands at 30 k-points) on 16 vCPUs.", "r²SCAN single point with band energies, 3 runs (18 atoms): from 7 s (18 k-points, bands at 11 k-points) to 10 s (72 k-points, bands at 9 k-points) on 4 vCPUs (AMD EPYC), summing to 26 s.", "r²SCAN DFPT permittivity and Born charges with their ground state (18 atoms, 75 k-points, 256-point k-mesh for the field's response in a reduced basis): 3.8 min on 16 vCPUs (Intel Xeon).", "BSE@r²SCAN singlet and triplet excitons with their ground state and RPA screening, 3 runs (18 atoms, 24 valence and 12 conduction bands, 394 empty bands in the screening, 50 eV screening cutoff): from 65 s (16 k-points) to 9.7 min (64 k-points) on 16 vCPUs (Intel Xeon), summing to 12 min.", "BSE@r²SCAN singlet and triplet excitons with their ground state and RPA screening (18 atoms, 16 k-points, 56 valence and 47 conduction bands, 1,285 empty bands in the screening, 110 eV screening cutoff): 5.2 min on 32 vCPUs (AMD EPYC).", "BSE@G₀W₀@r²SCAN singlet exciton with its quasiparticle energies and ground state (18 atoms, 16 k-points, 24 valence and 12 conduction bands, 1,113 empty bands in the screening, 100 eV screening cutoff): 20 min on 16 vCPUs (Intel Xeon).", "Together these used 14 vCPU-hours."]}}